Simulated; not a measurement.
{"formula": "Tl3TbBi2Te6", "space_group": "C2/m", "property": "relaxed structure and formation energy", "method": {"name": "r²SCAN+rVV10", "program": "Our DFT code, and our DFT code for spin–orbit coupling"}, "notes": ["A learned potential took the relaxation's first steps, and DFT finished it. No distortion of lower symmetry was looked for, except any that an order of spins or orbitals brings, so the crystal may be unstable against one.", "The values with spin–orbit coupling rest on a further run, with no atom moved. All the others leave it out. In our tests on four compounds of Pb, formation energies lay 0.12 eV per atom below measured enthalpies on average without the coupling, and 0.03 below with it.", "The hull is built from a list of measured and predicted phases of these elements, in the same method. Most of those were relaxed by a learned potential and then loosely by DFT, which in a few left the potential's cell as it was.", "A label such as Tl1 counts that element's sites, in the structure's order.", "Our list of phases has no other structure of this formula, so none was compared.", "Tb is calculated as trivalent, with its 4f electrons held in the core, so their moment and levels are left out. Its PAW file is pslibrary's, regenerated with an added f projector that was set by agreement with VASP.", "Its two gaps alone don't show whether spin–orbit coupling has inverted the bands.", "Without spin–orbit coupling, the gap in r²SCAN+rVV10 of a compound of Pb, Bi or Po can be far wider than the real one, as it is in PbTe and Bi₂Te₃.", "With spin–orbit coupling a gap in r²SCAN+rVV10 is usually too narrow, unless the bands are inverted, so it needn't be nearer the real one than the gap without."], "values": {"formation_energy_eV_per_atom": -0.637, "energy_above_hull_meV_per_atom": 7, "band_gap_eV": 0.87, "gap_is_direct": false, "least_direct_gap_eV": 1.23, "density_g_per_cm3": 7.81, "volume_Å3_per_atom": 34.66, "magnetic_order_without_4f_moments": "none", "formation_energy_with_spin_orbit_eV_per_atom": -0.565, "band_gap_with_spin_orbit_eV": 0.17, "least_direct_gap_with_spin_orbit_eV": 0.56, "dimensions_of_bonding": 3, "is_polar": false, "nearest_neighbours_Å": {"Tb–Te": 3.1, "Bi–Te": 3.14, "Tl–Te": 3.39}, "neighbours": {"Tl1": "6 Te (4 at 3.39 and 2 at 3.43 Å) [TlTe₆ octahedron, angles 82 to 98°]", "Tl2": "6 Te (2 at 3.39, 2 at 3.40 and 2 at 3.43 Å) [TlTe₆ octahedron, angles 82 to 98°]", "Tb": "6 Te (2 at 3.10 and 4 at 3.11 Å) [TbTe₆ octahedron]", "Bi": "6 Te (2 at 3.14 and 4 at 3.15 Å) [BiTe₆ octahedron]", "Te1": "1 Tb at 3.10 Å, 2 Bi at 3.14 Å and 3 Tl (2 at 3.40 and 1 at 3.43 Å)", "Te2": "1 Tb at 3.11 Å, 2 Bi at 3.15 Å and 3 Tl (2 at 3.39 and 1 at 3.43 Å)"}, "lowest_mixture_of_other_formulas": [{"formula": "TlBiTe2", "space_group": "R-3m", "share_of_atoms": 0.667, "formation_energy_eV_per_atom": -0.345, "structure_is_from": "the Materials Project"}, {"formula": "TlTbTe2", "space_group": "R-3m", "share_of_atoms": 0.333, "formation_energy_eV_per_atom": -1.239, "structure_is_from": "the Materials Project"}], "energy_above_that_mixture_meV_per_atom": 7}, "structure": {"cell": {"a": 7.786, "b": 13.485, "c": 8.337, "beta": 108.13}, "sites": [["Tl", "2a", 0, 0, 0], ["Tl", "4g", 0, 0.3332, 0], ["Tb", "2d", 0, 0.5, 0.5], ["Bi", "4h", 0, 0.1664, 0.5], ["Te", "4i", 0.2442, 0, 0.7206], ["Te", "8j", 0.2387, 0.3353, 0.7219]], "relaxed_in": "r²SCAN+rVV10", "before_relaxation": {"source": "a calculated one from the Alexandria database", "space_group": "C2/m", "cell": {"a": 7.88, "b": 13.654, "c": 8.463, "beta": 108.1}, "sites": [["Tl", "2a", 0, 0, 0], ["Tl", "4g", 0, 0.3327, 0], ["Tb", "2d", 0, 0.5, 0.5], ["Bi", "4h", 0, 0.1661, 0.5], ["Te", "4i", 0.2435, 0, 0.7174], ["Te", "8j", 0.2374, 0.3354, 0.7185]]}}, "notes_on_the_results": {"notes": ["Through its 6 Te, each Tl shares edges with 6 Tl, 2 Tb and 4 Bi, and corners with 2 Tb and 4 Bi. Through its 6 Te, Tb shares edges with 6 Tl and 6 Bi, and corners with 6 Tl. Through its 6 Te, Bi shares edges with 6 Tl, 3 Tb and 3 Bi, and corners with 6 Tl.", "The formation energy is relative to hcp Tl, hcp Tb (with weak ferromagnetic 5d moments in r²SCAN+rVV10; another order or stacking of that metal may lie slightly lower), rhombohedral Bi and trigonal Te.", "Formation energies here have false steps from one lanthanide to the next. The energy above the hull mostly cancels these steps. These calculations overstate the lanthanides' contraction. In our r²SCAN tests against measured cells, insulators' volumes were typically 2% too large with Pr or Nd and 1 to 2% too small with Dy to Tm, against 0.5% too large with Y, La or Lu.", "No moments survive from a start with parallel spins.", "The band gap is indirect, from the zone-boundary point k = (0, 0, 0.5) to the zone-boundary point k = (0, 1, 0). The least direct gap lies at a point near k = (0, 0.32, 0.5). Here k is in the reciprocal axes of the conventional cell.", "The earlier builds can't add it with PAW files that hold 4f electrons in the core. The two runs' gaps are 0.17 eV with the coupling and 0.87 eV without it."], "on_the_method": {"known_error": "On compounds with a large volume per atom in our tests, it missed measured formation enthalpies by 0.06 eV per atom and volumes by 1.7% on average. Its competing phases and elements may have used any of our builds. Put on one zero, their energies agreed within 0.13 meV per atom in nine of ten, but about one magnetic run in fifty ended in another state."}}, "run_times": {"relaxation_and_ground_state": ["The learned potential PET-OMat, first guess at the structure, which DFT may not use (12 atoms): 11 s on 4 vCPUs (Intel Xeon).", "Our DFT code, r²SCAN+rVV10 single point (12 atoms, 3×3×3 k-mesh, spin-polarised): 35 s on 4 vCPUs (Intel Xeon).", "Our DFT code, r²SCAN+rVV10 relaxation, 2 runs (12 atoms): 17 s (3×3×3 k-mesh, 7 steps) and 18 s (100 k-points, 2 steps) on 16 vCPUs (Intel Xeon).", "Our DFT code, r²SCAN+rVV10 single point with band energies, 3 runs (12 atoms, 63 k-points): from 12 s (bands at 10 k-points) to 25 s (bands at 119 k-points) on 16 vCPUs (Intel Xeon), summing to 56 s.", "Our DFT code, r²SCAN+rVV10 single point with band energies (12 atoms, 30 k-points, bands at 12 k-points): 24 s on 4 vCPUs (Intel Xeon).", "Our DFT code, r²SCAN+rVV10+SOC single point with band energies (12 atoms, 30 k-points, bands at 12 k-points, with a search for the band edges over many further k-points): 1.9 min on 4 vCPUs (AMD EPYC).", "Together these used 37 vCPU-minutes."]}}